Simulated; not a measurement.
{"formula": "In5I4Cl", "space_group": "I4", "property": "electric field gradients and quadrupole couplings", "method": {"name": "r²SCAN+rVV10", "program": "dft", "known_error": "In our tests on 74 crystals, 83 quadrupole couplings of various elements lay typically 10% from the measured ones, and within 25% four times in five, though small ones can be far off."}, "notes": ["The gradients are for atoms at rest. Vzz is the tensor's principal value of largest size. A coupling is the size of eQVzz/h, for the isotope's tabulated quadrupole moment Q (Stone, IAEA, INDC(NDS)-0833, 2021). A site's number counts its element's sites in the structure's order.", "Spin–orbit coupling is left out, which can move the gradients at and beside In and I. In our tests it moved some heavy elements' by next to nothing, and Bi's in Bi₂Se₃ by over half.", "The remaining notes are on the crystal's structure and ground state.", "The gap of a halide in r²SCAN+rVV10 is typically 25 to 35% too narrow, by our tests."], "caution": "The crystal's structure or ground state is in some doubt; see the notes after the results.", "structure": {"cell": {"a": 10.359, "c": 6.808}, "sites": [["In", "2a", 0, 0, 0], ["In", "8c", 0.0899, 0.2624, 0.6005], ["I", "8c", 0.0758, 0.3108, 1.1169], ["Cl", "2a", 0, 0, 0.3978]], "relaxed_in": "r²SCAN+rVV10", "starting_structure": "a calculated one from the Alexandria database"}, "values": {"sites": {"In1": {"Vzz_1e21_V_per_m2": -8.93, "asymmetry": 0.0, "isotope": "115In", "quadrupole_coupling_size_MHz": 167, "highest_NQR_line_MHz": 27.8}, "In2": {"Vzz_1e21_V_per_m2": 1.73, "asymmetry": 0.71, "isotope": "115In", "quadrupole_coupling_size_MHz": 32.3, "highest_NQR_line_MHz": 5.16}, "I": {"Vzz_1e21_V_per_m2": 5.77, "asymmetry": 0.7, "isotope": "127I", "quadrupole_coupling_size_MHz": 95.9, "highest_NQR_line_MHz": 26.7}, "Cl": {"Vzz_1e21_V_per_m2": 4.42, "asymmetry": 0.0, "Vzz_axis": "along c (towards a neighbouring In)", "isotope": "35Cl", "quadrupole_coupling_size_MHz": 8.73, "highest_NQR_line_MHz": 4.37}}}, "ground_state": {"method": "r²SCAN+rVV10", "program": "dft", "energy_above_hull_meV_per_atom": 53, "magnetic_order": "none"}, "notes_on_the_results": {"notes": ["By Löwdin's projections, Cl's p orbital along the axis of Vzz holds 1.74 electrons, and the two across it 1.84 each on average. These counts move charge from anions to cations, so they compare only between sites with like neighbours, and to about 0.03 electron. In our tests an imbalance of under 0.2 electron followed the gradient poorly.", "The remaining notes are on the crystal's structure and ground state.", "The crystal's relaxation moved far from the starting structure."]}, "run_times": {"this_property": ["r²SCAN+rVV10 single point with electric field gradients (10 atoms, 108 k-points): 53 s on 4 vCPUs (Intel Xeon).", "r²SCAN+rVV10 single point (10 atoms, 108 k-points): 68 s on 4 vCPUs (Intel Xeon).", "Together these used 8.1 vCPU-minutes."]}}